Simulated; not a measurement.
{"formula": "Ba2FeReO6", "space_group": "I4/mmm", "property": "magnetic moments under pressure", "method": {"name": "r²SCAN+U (U = 2.5 eV on Fe), from cells of slightly less and more volume with the shape and atoms relaxed, at 0 K", "program": "dft", "known_error": "In our tests of r²SCAN on three strongly magnetic metals, the net moment's fall with pressure was within 12% of the measured one in two of them, but three times too small in YFe₂, and in 29 crystals whose d ln m/d ln V was 1 or more, another meta-GGA found no magnetic order in half, and typically differed by a factor of two in the rest."}, "notes": ["The values leave out spin–orbit coupling.", "The remaining notes are on the crystal's structure and ground state.", "A non-collinear magnetic order, of which none was calculated, may be lower.", "The magnetic orders were compared without spin–orbit coupling, which is strong on Re, and can change which is lowest.", "r²SCAN+U can choose the wrong magnetic order, or give one to a crystal that really has none.", "With a U, an order of the d orbitals can distort a crystal far more than it really does."], "caution": "The crystal's structure or ground state is in some doubt; see the notes after the results.", "values": {"log_moment_slope_with_log_volume": -0.06, "hydrostatic_bulk_modulus_GPa": 135}, "measured": ["Measured on Ba2FeReO6 (Fm-3m): bulk modulus 152 GPa (powder, 295 K, synchrotron XRD in a diamond anvil cell to about 30 GPa)."], "structure": {"cell": {"a": 5.789, "c": 8}, "sites": [["Ba", "4d", 0, 0.5, 0.25], ["Fe", "2a", 0, 0, 0], ["Re", "2b", 0, 0, 0.5], ["O", "4e", 0, 0, 0.2563], ["O", "8h", 0.2664, 0.2664, 0]], "relaxed_in": "r²SCAN+U (U = 2.5 eV on Fe)", "starting_structure": "a calculated one from the Materials Project"}, "ground_state": {"method": "r²SCAN+U", "program": "dft", "energy_above_hull_meV_per_atom": 0, "magnetic_order": "ferrimagnetic"}, "notes_on_the_results": {"notes": ["With 2% less and more volume (steps of 0.02 in ln V), and the shape and atoms relaxed, in the same magnetic order, the pressure changes by +2.84 and −2.55 GPa, which is a bulk modulus of 135 GPa. Each 1% of volume changes a by 0.40% and c by 0.20%.", "The integral of the spin density's size, which is 0.48 μB per atom, changes by +0.14% when squeezed and by −0.09% when stretched, so d ln m/d ln V is −0.06. The net moment doesn't change.", "The remaining notes are on the crystal's structure and ground state.", "The crystal's relaxation began in space group Fm-3m with 10 atoms in the primitive cell, and didn't keep that symmetry.", "The crystal comes out as a metal with its U, which suits insulators: a U favours moments, and an order of charges or orbitals that would open a gap can be missed.", "Spin–orbit coupling takes the ground state's density of states at the Fermi level from 0.28 to 0.20 per eV per atom."]}, "run_times": {"this_property": ["r²SCAN+U relaxation in a fixed cell, 5 runs (10 atoms, 9×9×9 k-mesh, spin-polarised): from 13 s (1 step) to 26 s (4 steps) on 16 vCPUs (AMD EPYC), summing to 1.8 min."]}}